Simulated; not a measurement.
{"formula": "Pb6B10O21", "space_group": "P-1", "property": "point defect", "of": {"defect": "Tl on Pb's site", "site": ["Pb", "2i", 0.3438, 0.1433, 0.6986]}, "method": {"name": "DD-RSH-CAM supercell at one k-point, with the atoms held where r²SCAN left them after a search in PBEsol, and corrected for its size", "program": "VASP 6.6.1, with our DFT code for the band gap and the permittivities, and pydefect 0.10.1 for the correction", "known_error": "Four deep acceptors' levels were 0.4 to 1.2 eV deeper than measured."}, "notes": ["Spin–orbit coupling is left out, and could move a level in the 6p shell of Tl by half an eV or more, though hardly one in its 6s shell.", "Only the nearest neighbours are listed, so longer bonds may be left out.", "In our tests on nine oxides of Zn, Cd or main-group metals, DD-RSH-CAM's gap was always wider than the measured one, by 0.7 eV on average. So this gap may be too wide, and levels may lie nearer one edge or both than is given.", "The remaining notes are on the crystal's structure and ground state.", "The gap in r²SCAN is typically 20 to 30% too narrow, by our tests.", "With spin–orbit coupling a gap in r²SCAN is usually too narrow, so it needn't be nearer the real one than the gap without."], "structure": {"cell": {"a": 6.848, "b": 7.007, "c": 11.185, "alpha": 82.92, "beta": 78.3, "gamma": 61.16}, "sites": [["Pb", "2i", 0.0344, 0.7608, 0.5898], ["Pb", "2i", 0.241, 0.2638, 0.064], ["Pb", "2i", 0.3438, 0.1433, 0.6986], ["B", "2i", 0.1674, 0.5344, 0.2979], ["B", "2i", 0.2179, 0.869, 0.9451], ["B", "2i", 0.2768, 0.8255, 0.2415], ["B", "2i", 0.4444, 0.5672, 0.796], ["B", "2i", 0.4727, 0.3291, 0.4272], ["O", "1a", 0, 0, 0], ["O", "2i", 0.0312, 0.4816, 0.7112], ["O", "2i", 0.1135, 0.7674, 0.2938], ["O", "2i", 0.2328, 0.0375, 0.2379], ["O", "2i", 0.2455, 0.4286, 0.4179], ["O", "2i", 0.2604, 0.6828, 0.8919], ["O", "2i", 0.3519, 0.4227, 0.2002], ["O", "2i", 0.3717, 0.6641, 0.6739], ["O", "2i", 0.3737, 0.9359, 0.9455], ["O", "2i", 0.4475, 0.7778, 0.471], ["O", "2i", 0.4989, 0.6697, 0.2001]], "relaxed_in": "r²SCAN", "starting_structure": "a measured one from the Crystallography Open Database"}, "values": {"host_band_gap_eV": 5.52, "stable_charges": [1, -1], "transition_levels": [{"charges": "+1/-1", "above_valence_band_eV": 2.12, "below_conduction_band_eV": 3.4}]}, "ground_state": {"method": "r²SCAN", "program": "our DFT code", "energy_above_hull_meV_per_atom": 1, "magnetic_order": "none"}, "notes_on_the_results": {"notes": ["Charges from +1 to −1 were calculated, in a supercell of 111 atoms whose images lie 11.9 Å apart. There, at one mean-value k-point, away from Γ, VASP relaxed eleven defect structures with PBEsol, and then, with r²SCAN, the best at each charge that the defect held. A relaxation stops, often at its first step in the second functional, once it is predicted to gain under 4 meV more in the first or 8 meV in the second, and that gain is counted. One that runs out of steps may have up to 50 meV left. The size correction (after Kumagai and Oba) uses a static permittivity taken as 10.6 to 19.3 by axis. In our DFT code's perturbation theory with r²SCAN a polar vibration is too near zero in frequency to fix the permittivity, and that vibration is taken as real and very soft. Of three sites it is on the one that is lowest at a charge of −1, by 0.10 and 0.29 eV in PBEsol. Its other charges were started only there, and on another site its levels may differ.", "VASP then ran DD-RSH-CAM on three of the defect's structures and on the perfect cell, with the atoms held. Those are the states that were stable in r²SCAN or might become so, and the hybrid hasn't tested any other charge. The valence-band top is the perfect cell's highest level, moved by r²SCAN's step from its k-point to the true top, and the gap of 5.5 eV is DD-RSH-CAM's by our DFT code. These values leave out spin–orbit coupling, which narrows the ground state's gap by 0.22 eV. DD-RSH-CAM's share of exact exchange falls from 100% at short range to 27% at long range, which is the inverse of the crystal's electronic permittivity, and is half way between at 0.4 Å.", "As the Fermi level rises through the gap, the defect's charge goes from +1 to −1. (+1/−1) lies 2.12 eV above the valence-band top and 3.40 eV below the conduction-band bottom. It takes more than one electron at once (negative U), and there the charge 0 lies 0.28 eV higher.", "Counting from the valence-band top, the study from r²SCAN's energies, in HSE06's gap of 4.4 eV, has (+1/−1) at 1.25 eV. That puts (+1/−1) 3.11 eV below HSE06's conduction-band bottom.", "At a charge of −1, it has 5 O at 2.50 to 2.94 Å, where Pb had 5 O at 2.30 to 2.87 Å. At a charge of +1, it has 5 O at 2.12 to 2.66 Å, where Pb had 4 O at 2.30 to 2.75 Å, and one O atom has moved 0.8 Å towards the defect's site."]}, "run_times": {"this_property": ["Our DFT code, r²SCAN DFPT permittivity and Born charges with their ground state (37 atoms, 24 k-points, further k-points of its own for the field's response): 33 s on 16 vCPUs (Intel Xeon).", "Our DFT code, RPA@r²SCAN dielectric matrix at one q-point with its ground state (37 atoms, 4 k-points, 1,920 empty bands, 150 eV screening cutoff): 1.9 min on 16 vCPUs (AMD EPYC).", "Our DFT code, DD-RSH-CAM single point (37 atoms, 18 k-points): 3.4 min on 16 vCPUs (Intel Xeon).", "Our DFT code, DD-RSH-CAM's screened stand-in single point with band energies (37 atoms, 18 k-points, bands at 3 k-points): 4.1 min on 16 vCPUs (Intel Xeon).", "Our DFT code, r²SCAN single point (37 atoms, 24 k-points): 6 s on 16 vCPUs (AMD EPYC).", "Our DFT code, HSE06 single point with band energies (37 atoms, 18 k-points, bands at 3 k-points): 3.5 min on 16 vCPUs (AMD EPYC).", "Our DFT code, r²SCAN single point with band energies (37 atoms, 48 k-points, bands at 4 k-points): 16 s on 16 vCPUs (AMD EPYC).", "Our DFT code, r²SCAN DFPT Γ-point phonons, permittivity and Born charges with their ground state (37 atoms, 24 k-points, further k-points of its own for the field's response): 2.1 min on 16 vCPUs (Intel Xeon).", "pydefect, finite-size charge corrections, 12 runs: 2 to 3 s each on 4 vCPUs (AMD EPYC), summing to 25 s.", "Its runs, timed or not, include those on the perfect crystal, and the semilocal search for the defect's structures."]}}